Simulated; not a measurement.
{"formula": "Ba3Mg4Ge4", "space_group": "Immm", "property": "electric field gradients and quadrupole couplings", "method": {"name": "r²SCAN", "program": "dft", "known_error": "In our tests on 74 crystals, 83 quadrupole couplings of various elements lay typically 10% from the measured ones, and within 25% four times in five, though small ones can be far off."}, "notes": ["The gradients are for atoms at rest. Vzz is the tensor's principal value of largest size. A coupling is the size of eQVzz/h, for the isotope's tabulated quadrupole moment Q (Stone, IAEA, INDC(NDS)-0833, 2021). A site's number counts its element's sites in the structure's order."], "caution": "Some of these results are doubtful; see the notes after them.", "values": {"sites": {"Ba1": {"Vzz_1e21_V_per_m2": 5.16, "asymmetry": 0.63, "isotope": "137Ba", "quadrupole_coupling_size_MHz": 29.4, "highest_NQR_line_MHz": 15.7}, "Ba2": {"Vzz_1e21_V_per_m2": 8.22, "asymmetry": 0.89, "isotope": "137Ba", "quadrupole_coupling_size_MHz": 46.9, "highest_NQR_line_MHz": 26.3}, "Mg": {"Vzz_1e21_V_per_m2": 0.58, "asymmetry": 0.49, "Vzz_axis": "along a", "isotope": "25Mg", "quadrupole_coupling_size_MHz": 2.79, "highest_NQR_line_MHz": 0.801}, "Ge1": {"Vzz_1e21_V_per_m2": 12.8, "asymmetry": 0.99, "isotope": "73Ge", "quadrupole_coupling_size_MHz": 60.9, "highest_NQR_line_MHz": 9.3}, "Ge2": {"Vzz_1e21_V_per_m2": -6.29, "asymmetry": 0.37, "isotope": "73Ge", "quadrupole_coupling_size_MHz": 29.8, "highest_NQR_line_MHz": 4.91}}}, "structure": {"cell": {"a": 4.903, "b": 7.51, "c": 15.842}, "sites": [["Ba", "2a", 0, 0, 0], ["Ba", "4j", 0.5, 0, 0.3802], ["Mg", "8l", 0, 0.2981, 0.3292], ["Ge", "4h", 0, 0.1756, 0.5], ["Ge", "4i", 0, 0, 0.2182]], "relaxed_in": "r²SCAN", "starting_structure": "a calculated one from the Alexandria database"}, "ground_state": {"method": "r²SCAN", "program": "dft", "energy_above_hull_meV_per_atom": 57, "magnetic_order": "none"}, "notes_on_the_results": {"notes": ["At Ba1, Ba2, Ge1 and Ge2, a coarser mesh of k-points may change the gradient by up to a quarter, or by 0.04 × 10²¹ V/m² where it is small.", "Where the asymmetry is near 1, Vzz's sign and axis say little.", "The remaining notes are on the crystal's structure and ground state.", "The ground state's bands, in r²SCAN, touch or overlap only slightly, and that functional can close a real gap."]}, "run_times": {"this_property": ["r²SCAN single point with electric field gradients (11 atoms, 648 k-points): 13 s on 16 vCPUs (AMD EPYC).", "r²SCAN single point with electric field gradients (11 atoms, 320 k-points): 25 s on 4 vCPUs (AMD EPYC).", "Together these used 5.1 vCPU-minutes."]}}